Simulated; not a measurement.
{"formula": "PbZrO3", "space_group": "Pbam", "property": "Seebeck coefficient against doping and temperature", "of": {"carriers": "electrons"}, "method": {"name": "Boltzmann equation at a constant relaxation time, on HSE06's bands with spin–orbit coupling, as our own script fitted them to its levels and r²SCAN's", "program": "The DFT code and BoltzTraP2 26.3.1", "known_error": "In our only tests with gaps over 1 eV in r²SCAN, on three oxides and TiCoSb, whose gaps reach 2.2 eV, it fell short of all 14 measured coefficients, typically by a third. Our checks add no k-points between the lines that a note describes, so a value can occasionally be off by several times what they show, above all where many bands cross near an edge, as in a supercell."}, "notes": ["Each mass is that of one parabolic band with as many electrons and the same conductivity or Seebeck coefficient.", "The values without an axis are for grains of all orientations side by side.", "While one sign of carrier conducts, the coefficient depends on how the relaxation time changes with energy, and not on its length. The second set of values has scattering in proportion to the density of states, which in doped crystals missed measurements by more, nearly always falling short, and sometimes had the wrong sign.", "Doping only moves the Fermi level in the static crystal's bands, which is crude at 10²¹ per cm³. Phonon drag and polarons are left out, and whether the crystal can be so doped or so heated isn't calculated.", "The remaining notes are on the crystal's structure and ground state.", "The gap in r²SCAN is typically 20 to 30% too narrow, by our tests.", "With spin–orbit coupling a gap in r²SCAN is usually too narrow, so it needn't be nearer the real one than the gap without."], "caution": "The crystal's structure or ground state is in some doubt; see the notes after the results.", "values": {"net_doping_per_cm3": [1e+18, 1e+19, 1e+20, 1e+21], "seebeck_coefficient_microvolt_per_K": {"300 K": [-384, -196, -64, -21], "600 K": [-484, -291, -133, -45], "900 K": [-558, -362, -189, -70]}, "seebeck_coefficient_with_scattering_by_density_of_states_microvolt_per_K": {"300 K": [-336, -152, -27, 8], "600 K": [-421, -227, -60, 10], "900 K": [-474, -278, -98, 7]}, "seebeck_coefficient_by_axis_microvolt_per_K": {"a": {"300 K": [-382, -194, -64, -9], "600 K": [-486, -293, -141, -41], "900 K": [-566, -371, -200, -79]}, "b": {"300 K": [-384, -196, -66, -27], "600 K": [-487, -294, -138, -53], "900 K": [-564, -369, -197, -75]}, "c": {"300 K": [-385, -196, -63, -23], "600 K": [-482, -288, -127, -42], "900 K": [-550, -354, -179, -60]}}, "conductivity_over_relaxation_time_1e18_per_ohm_m_s": {"300 K": [0.067, 0.66, 6.0, 41], "600 K": [0.063, 0.62, 5.7, 38], "900 K": [0.057, 0.56, 5.2, 34]}, "conductivity_over_relaxation_time_by_axis_1e18_per_ohm_m_s": {"a": {"300 K": [0.044, 0.43, 3.8, 31], "600 K": [0.041, 0.4, 3.7, 28], "900 K": [0.038, 0.37, 3.6, 25]}, "b": {"300 K": [0.058, 0.57, 5.2, 41], "600 K": [0.054, 0.54, 5.1, 38], "900 K": [0.05, 0.5, 4.7, 34]}, "c": {"300 K": [0.1, 0.99, 9.0, 51], "600 K": [0.093, 0.93, 8.4, 48], "900 K": [0.083, 0.82, 7.5, 43]}}, "fermi_level_above_the_conduction_band_bottom_eV": {"300 K": [-0.05, 0.02, 0.17, 0.47], "600 K": [-0.16, -0.03, 0.15, 0.46], "900 K": [-0.29, -0.11, 0.1, 0.43]}, "conductivity_mass_in_electron_masses": {"300 K": [0.42, 0.42, 0.47, 0.69], "600 K": [0.45, 0.45, 0.49, 0.74], "900 K": [0.49, 0.5, 0.54, 0.83]}, "seebeck_mass_in_electron_masses": {"300 K": [0.43, 0.43, 0.47, 0.69], "600 K": [0.47, 0.47, 0.56, 0.76], "900 K": [0.55, 0.56, 0.63, 0.8]}, "highest_power_factor_over_relaxation_time_1e10_W_per_m_K2_s": {"300 K": 4.9, "600 K": 14, "900 K": 24}, "doping_at_that_power_factor_per_cm3": {"300 K": 4e+20, "600 K": 4e+20, "900 K": 4e+20}, "seebeck_coefficient_at_that_power_factor_microvolt_per_K": {"300 K": -48, "600 K": -86, "900 K": -121}, "with_a_coefficient_of_at_least_100_microvolt_per_K": {"highest_power_factor_over_relaxation_time_1e10_W_per_m_K2_s": {"300 K": 2.8, "600 K": 13}, "doping_at_that_power_factor_per_cm3": {"300 K": 3e+19, "600 K": 3e+20}, "seebeck_coefficient_at_that_power_factor_microvolt_per_K": {"300 K": -131, "600 K": -100}}, "gap_of_these_bands_eV": 3.56}, "structure": {"cell": {"a": 5.915, "b": 11.827, "c": 8.219}, "sites": [["Pb", "4g", 0.2032, 0.1298, 0], ["Pb", "4h", 0.1942, 0.1237, 0.5], ["Zr", "8i", 0.2398, 0.376, 0.2504], ["O", "4e", 0, 0, 0.2966], ["O", "4f", 0, 0.5, 0.2691], ["O", "4g", 0.1987, 0.9036, 0], ["O", "4h", 0.2235, 0.8446, 0.5], ["O", "8i", 0.0326, 0.2383, 0.2201]], "relaxed_in": "r²SCAN", "starting_structure": "a measured one from the Crystallography Open Database"}, "ground_state": {"method": "r²SCAN", "program": "dft", "energy_above_hull_meV_per_atom": 34, "magnetic_order": "none"}, "notes_on_the_results": {"notes": ["The bands are r²SCAN's, corrected by a fit to HSE06's own levels at 35 k-points. Near the edges the fit misses a point that is left out of it by about 4 meV, on average.", "The bands have a gap of 3.56 eV, against a gap of 2.96 eV in r²SCAN with spin–orbit coupling.", "Within 0.3 eV of their bottom, the conduction bands have minima at Γ (one valley) and at the zone-boundary point k = (0.5, 0, 0) (one valley, shared by 2 bands, 0.25 eV higher). Here k is in the reciprocal axes of the conventional cell. Valleys with a barrier of under 15 meV between them count as one. Where two bands cross, the interpolation can make the crossing look like a valley.", "The sums count the calculated bands' states within 1.2 eV of the band edges, with BoltzTraP2's limit on the Fermi function's argument (fd._FD_XMAX) set to 60. For the second set, our script finds the mean squared velocity at each energy in bins of 0.005 meV, on up to eight randomly shifted k-meshes.", "BoltzTraP2 interpolated the bands from 450 k-points that symmetry leaves distinct, and misses further points near the edges by about 1 meV. The crystal's lattice planes lie up to 11.8 Å apart, so each k-point near a band edge was put on a line of 16 across the zone, at right angles to those planes. As a check, the sums were repeated with lines of half as many, and with a Fourier series that is smoother from one line to the next, each time with other random shifts. That changes the given tables of Seebeck coefficients and conductivities by 2% or less, with a coefficient's size taken as at least 86 μV/K and at most 500.", "The highest power factor is sought among the dopings of 10¹⁷ to 10²¹ per cm³ that give the coefficient the carriers' own sign, and leave the Fermi level within 0.5 eV of the gap. At 300 and 600 K its coefficient is under 100 μV/K in size, so the carriers' own conduction of heat would leave a poor thermoelectric.", "The remaining notes are on the crystal's structure and ground state.", "The ground state's band edges weren't searched for again with spin–orbit coupling, so its gap with that may be too wide."]}, "run_times": {"this_property": ["r²SCAN+SOC single point with band energies, 15 runs (40 atoms, 16 k-points): from 2.1 min (bands at 5 k-points) to 43 min (bands at 39 k-points) on 16 vCPUs, summing to 4.5 h.", "Gaussian-process model of a hybrid's correction to the bands, 3 runs: 1 to 2 s each on 4 vCPUs (Intel Xeon), summing to 4 s.", "HSE06+SOC single point with band energies, 5 runs (40 atoms, 8 k-points, bands at 6 k-points, light settings): 12 to 23 min each on 32 vCPUs, summing to 86 min.", "BoltzTraP2, band interpolation and Boltzmann transport, 3 runs (40 atoms, 20 bands): from 17 s (241 irreducible k-points) to 20 s (450 irreducible k-points) on 4 vCPUs (AMD EPYC), summing to 55 s.", "BoltzTraP2, band interpolation and search for valleys (40 atoms, 20 bands, 103 irreducible k-points): 3 s on 4 vCPUs (AMD EPYC).", "Together these used 117 vCPU-hours."]}}